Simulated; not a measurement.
{"formula": "Cu5Ge2", "space_group": "R-3m", "property": "relaxed structure and formation energy", "method": {"name": "r²SCAN", "program": "dft", "known_error": "On alloys and other crystals with few anions or none in our tests, it missed measured formation enthalpies by 0.05 eV per atom and volumes by 1.5% on average. Its competing phases and elements may have used one too. Put on one zero, their energies agreed within 0.13 meV per atom in nine of ten, but about one magnetic run in fifty ended in another state."}, "notes": ["A learned potential took the relaxation's first steps, and DFT finished it. No distortion of lower symmetry was looked for, except any that an order of spins or orbitals brings, so the crystal may be unstable against one.", "The hull is built from a list of measured and predicted phases of these elements, in the same method. Most of those were relaxed by a learned potential and then loosely by DFT, which in a few left the potential's cell as it was.", "In our tests the cohesive energies of 22 transition metals missed by 0.4 eV per atom on average, and a compound carries its elements' errors in proportion.", "The states at the Fermi level are averaged over about 0.1 eV.", "A label such as Cu1 counts that element's sites, in the structure's order.", "The formation energy is relative to fcc Cu and diamond Ge.", "The relaxed crystal is itself among the listed phases, one from the Materials Project."], "values": {"formation_energy_eV_per_atom": 0.082, "energy_above_hull_meV_per_atom": 82, "cohesive_energy_eV_per_atom": 3.81, "band_gap_eV": 0.0, "states_at_fermi_level_per_eV_per_atom": 0.31, "unenhanced_sommerfeld_coefficient_mJ_per_K2_per_mol_of_atoms": 0.72, "density_g_per_cm3": 8.14, "volume_Å3_per_atom": 13.49, "magnetic_order": "none", "dimensions_of_bonding": 3, "is_polar": false, "nearest_neighbours_Å": {"Cu–Ge": 2.42, "Cu–Cu": 2.51}, "neighbours": {"Cu1": "8 Cu at 2.51 Å and 6 Ge at 2.88 Å", "Cu2": "4 Ge (1 at 2.42 and 3 at 2.49 Å) and 7 Cu (1 at 2.51, 3 at 2.83 and 3 at 2.85 Å)", "Cu3": "4 Ge (3 at 2.47 and 1 at 2.56 Å) and 6 Cu (3 at 2.51 and 3 at 2.85 Å)", "Ge": "11 Cu (8 at 2.42 to 2.56 and 3 at 2.88 Å)"}, "lowest_mixture_of_other_formulas": [{"formula": "Cu", "share_of_atoms": 0.714}, {"formula": "Ge", "share_of_atoms": 0.286}], "energy_above_that_mixture_meV_per_atom": 82}, "structure": {"cell": {"a": 4.067, "c": 19.77}, "sites": [["Cu", "3a", 0, 0, 0], ["Cu", "6c", 0, 0, 0.1268], ["Cu", "6c", 0, 0, 0.3788], ["Ge", "6c", 0, 0, 0.2491]], "relaxed_in": "r²SCAN", "before_relaxation": {"source": "a calculated one from the Alexandria database", "space_group": "R-3m", "cell": {"a": 4.131, "c": 19.924}, "sites": [["Cu", "3a", 0, 0, 0], ["Cu", "6c", 0, 0, 0.1264], ["Cu", "6c", 0, 0, 0.3807], ["Ge", "6c", 0, 0, 0.2492]]}}, "notes_on_the_results": {"notes": ["Another structure of this formula, one from Alexandria in space group Cmcm, lies 8 meV per atom below the crystal. That structure has a formation energy of 0.074 eV per atom and 13.3 Å³ per atom, and is listed with 14 atoms in its primitive cell. On its own mesh of k-points, that structure's gap is zero in r²SCAN.", "No lower state came from starting with parallel spins."]}, "run_times": {"relaxation_and_ground_state": ["The learned potential PET-MAD, first guess at the structure, which DFT may not use (7 atoms): 12 s on 4 vCPUs (AMD EPYC).", "r²SCAN single point, 5 runs (7 atoms): from 8 s (392 k-points, light settings) to 16 s (864 k-points) on 4 vCPUs (AMD EPYC), summing to 54 s.", "r²SCAN relaxation (7 atoms, 500 k-points, 5 steps): 16 s on 4 vCPUs (AMD EPYC).", "r²SCAN single point with band energies (7 atoms, 500 k-points, bands at 213 k-points): 20 s on 4 vCPUs (AMD EPYC).", "Together these used 6.8 vCPU-minutes."]}}